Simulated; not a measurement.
{"formula": "C11H7ClFN3O", "space_group": "P-1", "property": "orbital make-up of the electronic states", "method": {"name": "r²SCAN+rVV10, with Löwdin's projections of the states", "program": "our DFT code", "known_error": "In our tests on 61 crystals, our DFT code and VASP agreed within 0.05 eV on a centre and 1 point on a share nine times in ten, but another choice of orbitals often changes a share by 10 to 60% of itself, and typically moves a centre by 0.1 eV, or by 0.3 for an early metal's d and 0.7 for a metal's p."}, "notes": ["Our DFT code projects the states on free atoms' orbitals, made orthogonal by Löwdin's method, and our own script averages over energy, so counts and shares are approximate.", "A shell's centre is the mean energy of the middle 80% of its filled states, over all its element's atoms, and its marks are the means around their 10% and 90% points. Its count includes its share of the bonds, so a formally empty shell has one too.", "Energies are from the valence-band top, and states are counted down to −12 eV. A shell may have gaps between its marks, so its centre is a mean and needn't be a level. Weight in a distant band can pull a mark far out, and the centre too.", "The shares of the highest filled and the lowest empty state are means over any states that are degenerate with them. Those within 0.3 eV can differ, since a flatter band nearby can outweigh that state.", "The rest of the states lies in shells that aren't named, such as most elements' outer s, or in no orbital, as between the atoms.", "The remaining notes are on the crystal's structure and ground state.", "In a crystal of molecules, the gap in r²SCAN+rVV10 was typically 35 to 45% narrower than by G₀W₀ in our tests."], "caution": "Some of these results are doubtful; see the notes after them.", "values": {"filled_shells": {"C 2p": {"electrons_per_atom": 2.6, "centre_eV": -5.12, "lower_mark_eV": -9.7, "upper_mark_eV": -1.1}, "H 1s": {"electrons_per_atom": 0.7, "centre_eV": -6.24, "lower_mark_eV": -10.1, "upper_mark_eV": -3.5}, "O 2p": {"electrons_per_atom": 4.6, "centre_eV": -3.06, "lower_mark_eV": -6.5, "upper_mark_eV": -0.7}, "N 2p": {"electrons_per_atom": 3.3, "centre_eV": -4.47, "lower_mark_eV": -9.7, "upper_mark_eV": -0.4}, "Cl 3p": {"electrons_per_atom": 5.1, "centre_eV": -3.35, "lower_mark_eV": -6.9, "upper_mark_eV": -1.8}, "F 2p": {"electrons_per_atom": 5.2, "centre_eV": -5.9, "lower_mark_eV": -9.1, "upper_mark_eV": -3.1}}, "shares_within_0.3_eV_of_the_valence_band_top_percent": {"N 2p": 58, "C 2p": 19, "H 1s": 2, "Cl 3p": 1, "O 2p": 1, "the rest": 18}, "shares_within_0.3_eV_of_the_conduction_band_bottom_percent": {"C 2p": 56, "N 2p": 35, "O 2p": 3, "Cl 3p": 1, "the rest": 4}, "shares_of_the_highest_filled_state_percent": {"N 2p": 60, "C 2p": 17, "H 1s": 2, "Cl 3p": 1, "the rest": 19}, "shares_of_the_lowest_empty_state_percent": {"C 2p": 56, "N 2p": 35, "O 2p": 3, "F 2p": 1, "the rest": 5}}, "structure": {"cell": {"a": 5.526, "b": 8.197, "c": 11.658, "alpha": 103.03, "beta": 93.31, "gamma": 105.1}, "sites": [["C", "2i", 0.037, 0.3752, 0.1545], ["C", "2i", 0.0435, 0.0572, 0.352], ["C", "2i", 0.0439, 0.0777, 0.748], ["C", "2i", 0.0574, 0.5074, 0.2558], ["C", "2i", 0.1465, 0.3519, 0.5732], ["C", "2i", 0.1396, 0.8837, 0.5853], ["C", "2i", 0.1488, 0.4908, 0.6804], ["C", "2i", 0.1895, 0.7542, 0.8807], ["C", "2i", 0.3044, 0.1445, 0.776], ["C", "2i", 0.3761, 0.6223, 0.72], ["C", "2i", 0.3985, 0.7554, 0.8206], ["H", "2i", 0.0851, 0.8692, 0.199], ["H", "2i", 0.193, 0.3717, 0.1031], ["H", "2i", 0.2337, 0.6105, 0.2818], ["H", "2i", 0.243, 0.1123, 0.3823], ["H", "2i", 0.2456, 0.7165, 0.4567], ["H", "2i", 0.4282, 0.1405, 0.1481], ["H", "2i", 0.4667, 0.3807, 0.331], ["O", "2i", 0.3432, 0.3262, 0.5402], ["N", "2i", 0.0877, 0.7445, 0.4859], ["N", "2i", 0.3874, 0.957, 0.6172], ["N", "2i", 0.4697, 0.0887, 0.7124], ["Cl", "2i", 0.4306, 0.3133, 0.9011], ["F", "2i", 0.2061, 0.8846, 0.9774]], "relaxed_in": "r²SCAN+rVV10", "starting_structure": "a measured one from the Crystallography Open Database"}, "ground_state": {"method": "r²SCAN+rVV10", "program": "our DFT code", "energy_above_hull_meV_per_atom": 336, "magnetic_order": "none"}, "notes_on_the_results": {"notes": ["What a shell has below the lowest energy that is counted, as in the 2s bands of N, O and F, is left out, so its count can be short. That limit may run through a band here, so the marks and centres of H 1s may depend on it.", "The remaining notes are on the crystal's structure and ground state.", "Its volume ends 6% smaller than in the measured structure from which it began. The calculation leaves out thermal and zero-point expansion."]}, "run_times": {"this_property": ["Our DFT code, r²SCAN+rVV10 single point with density of states (48 atoms, 60 k-points, 440-point k-mesh for the density of states): 69 s on 16 vCPUs (AMD EPYC)."]}}